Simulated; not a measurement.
{"formula": "LiYSe2", "space_group": "R-3m", "property": "relaxed structure and formation energy", "method": {"name": "r²SCAN", "program": "dft", "known_error": "On compounds other than oxides and halides in our tests, it missed measured formation enthalpies by 0.06 eV per atom and volumes by 1.6% on average. Its competing phases and elements may have used any of our builds. Put on one zero, their energies agreed within 0.13 meV per atom in nine of ten, but about one magnetic run in fifty ended in another state."}, "notes": ["A learned potential took the relaxation's first steps, and DFT finished it. No distortion of lower symmetry was looked for, except any that an order of spins or orbitals brings, so the crystal may be unstable against one.", "The hull is built from a list of measured and predicted phases of these elements, in the same method. Most of those were relaxed by a learned potential and then loosely by DFT, which in a few left the potential's cell as it was.", "In our tests the cohesive energies of 22 transition metals missed by 0.4 eV per atom on average, and a compound carries its elements' errors in proportion.", "The gap in r²SCAN is typically 20 to 30% too narrow, by our tests."], "values": {"formation_energy_eV_per_atom": -1.961, "energy_above_hull_meV_per_atom": 0, "cohesive_energy_eV_per_atom": 4.65, "band_gap_eV": 1.99, "gap_is_direct": false, "least_direct_gap_eV": 3.14, "density_g_per_cm3": 4.54, "volume_Å3_per_atom": 23.2, "magnetic_order": "none", "dimensions_of_bonding": 3, "is_polar": false, "nearest_neighbours_Å": {"Li–Se": 2.85, "Y–Se": 2.86}, "neighbours": {"Li": "6 Se at 2.85 Å [LiSe₆ octahedron]", "Y": "6 Se at 2.86 Å [YSe₆ octahedron]", "Se": "3 Li at 2.85 Å and 3 Y at 2.86 Å"}, "lowest_mixture_of_other_formulas": [{"formula": "Li3YSe3", "space_group": "R-3", "share_of_atoms": 0.583, "formation_energy_eV_per_atom": -1.709, "structure_is_from": "Alexandria"}, {"formula": "Y2Se3", "space_group": "Fddd", "share_of_atoms": 0.417, "formation_energy_eV_per_atom": -2.198, "structure_is_from": "the Materials Project"}], "energy_above_that_mixture_meV_per_atom": -48}, "structure": {"cell": {"a": 4.063, "c": 19.479}, "sites": [["Li", "3a", 0, 0, 0], ["Y", "3b", 0, 0, 0.5], ["Se", "6c", 0, 0, 0.2506]], "relaxed_in": "r²SCAN", "before_relaxation": {"source": "a calculated one from the Materials Project", "space_group": "R-3m", "cell": {"a": 4.059, "c": 19.362}, "sites": [["Li", "3a", 0, 0, 0], ["Y", "3b", 0, 0, 0.5], ["Se", "6c", 0, 0, 0.2511]]}}, "notes_on_the_results": {"notes": ["Through its 6 Se, Li shares edges with 6 Li and 6 Y, and corners with 6 Y. Through its 6 Se, Y shares edges with 6 Li and 6 Y, and corners with 6 Li.", "The formation energy is relative to bcc Li, hcp Y (ferromagnetic in r²SCAN, unlike the real metal; the moments lower that metal by about 40 meV per Y atom) and trigonal Se.", "Learned potentials relaxed some other structures of this formula and put them higher, and DFT didn't calculate them, so one may still be lower. The nearest are in space groups I4_1/amd and P4/mmm, and are estimated to lie about 15 and 85 meV per atom higher.", "The relaxed crystal is itself among the listed phases, one from the Materials Project, and the Materials Project or the COD lists a sample in its space group.", "No moments survive from a start with parallel spins.", "The band gap is indirect, from Γ to the zone-boundary point k = (0, 0.5, 1). The least direct gap lies at the zone-boundary point k = (0, 0.5, 1). Here k is in the reciprocal axes of the conventional cell."]}, "run_times": {"relaxation_and_ground_state": ["r²SCAN single point, 2 runs (4 atoms): 5 s (500 k-points) and 7 s (108 k-points, spin-polarised) on 4 vCPUs (AMD EPYC).", "r²SCAN relaxation (4 atoms, 108 k-points, 5 steps): 6 s on 4 vCPUs (AMD EPYC).", "r²SCAN single point with band energies, 3 runs (4 atoms, 108 k-points): from 4 s (bands at 15 k-points) to 6 s (bands at 20 k-points) on 4 vCPUs (AMD EPYC), summing to 15 s.", "Together these used 2.2 vCPU-minutes."]}}